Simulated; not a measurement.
{"formula": "Ag5SbS4", "space_group": "Cmc2_1", "property": "a calculation that gave no result", "of": "the paramagnet's gap, local moments and mass enhancement, from its d electrons' repulsion", "method": {"name": "DFT+DMFT, starting from the crystal as relaxed in r²SCAN", "program": "Quantum ESPRESSO 7.5", "settings": {"double_counting": "fixed", "bands": "pbesol", "kelvin": 600, "anion_u": true}, "in_general": "Dynamical mean-field theory solves open d shells' density–density repulsion by quantum Monte Carlo, without magnetic order, spin–orbit coupling or correlations between atoms. It starts from DFT, with a fixed U lowering anions' p levels. U is from linear response (±0.5 eV), and J 70% of the atom's. Gaps are mostly within 1 eV of measurement (Fe₂O₃'s is nearly doubled), γ within about threefold. Some Mott insulators stay metallic. This calculation starts from PBEsol's bands. In our tests its gaps on r²SCAN's and PBEsol's bands differed by up to about 0.8 eV, either way. On r²SCAN's its γ was lower in 9 of 10 metals, typically by 15%, and so further below measurement in 8. On r²SCAN's bands over a third of the high-spin oxides of Mn, Fe and Co didn't settle, and so got no values. On PBEsol's, the fluoride MnF₂'s gap is 2 to 4 eV too narrow. Quantum ESPRESSO gives the bands and U. TRIQS gives the orbitals and lattice sums, and w2dynamics the Monte Carlo, which TRIQS repeats. Our own scripts run the loop, fit the self-energy, and derive gaps, masses and γ."}, "notes": ["Its times may leave out other runs that it had begun."], "structure": {"cell": {"a": 7.79, "b": 12.387, "c": 8.811}, "sites": [["Ag", "4a", 0, 0.1426, 0], ["Ag", "8b", 0.1927, 0.0592, 0.3485], ["Ag", "8b", 0.1845, 0.3776, 0.161], ["Sb", "4a", 0, 0.3267, 0.5645], ["S", "4a", 0, 0.0254, 0.6522], ["S", "4a", 0, 0.4843, 0.9713], ["S", "8b", 0.2318, 0.2659, 0.3974]], "relaxed_in": "r²SCAN", "starting_structure": "a measured one from the Crystallography Open Database"}, "notes_on_the_results": {"notes": ["In PBEsol without spin, the d shells of Ag1, Ag2 and Ag3 have under 0.25 states in the nearest 1.5 eV of the filled bands or of the empty ones. That is this method's cut-off, so it finds no open shell to correlate."]}, "run_times": {"this_calculation": ["Quantum ESPRESSO, PBEsol ground state with its orbital projections (20 atoms): 60 s on 16 vCPUs (Intel Xeon)."]}}